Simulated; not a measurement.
{"formula": "BaTa2O6", "space_group": "Pbam", "property": "band gap under pressure", "method": {"name": "r²SCAN, from cells of slightly less and more volume with the shape and atoms relaxed, at 0 K", "program": "dft", "known_error": "In our tests of r²SCAN on nine mostly stiff crystals without moments, the gap's dE/d ln V was on average 1.0 eV from the measured one and its dE/dP 7 meV per GPa, though a soft crystal's error per GPa can be many times that."}, "notes": ["The slopes leave out spin–orbit coupling, which can change them.", "The remaining notes are on the crystal's structure and ground state.", "In a wide-gap oxide of Ti, V, Nb, Ta, Mo or W, the gap in r²SCAN is typically 0 to 15% below the measured edge of absorption, by our tests."], "caution": "Some of these results are doubtful; see the notes after them.", "structure": {"cell": {"a": 6.096, "b": 10.451, "c": 3.916}, "sites": [["Ba", "2a", 0, 0, 0], ["Ta", "4h", 0.0513, 0.3503, 0.5], ["O", "4g", 0.086, 0.3474, 0], ["O", "4h", 0.1186, 0.8026, 0.5], ["O", "4h", 0.196, 0.5359, 0.5]], "relaxed_in": "r²SCAN", "starting_structure": "a guess, made by putting other elements into another crystal's structure, and relaxing or resizing it with learned potentials"}, "values": {"gap_slope_with_pressure_meV_per_GPa": null, "gap_slope_with_log_volume_eV": null, "least_direct_gap_slope_with_log_volume_eV": null, "hydrostatic_bulk_modulus_GPa": 125}, "ground_state": {"method": "r²SCAN", "program": "dft", "energy_above_hull_meV_per_atom": 0, "band_gap_eV": 3.47, "band_gap_with_spin_orbit_eV": 3.45, "magnetic_order": "none"}, "notes_on_the_results": {"notes": ["With 2% less and more volume (steps of 0.02 in ln V), and the shape and atoms relaxed, the pressure changes by +2.62 and −2.39 GPa, which is a bulk modulus of 125 GPa. Each 1% of volume changes a by 0.12%, b by 0.70% and c by 0.18%.", "The r²SCAN gap changes by −2 meV when squeezed and by −9 meV when stretched. Those make no single slope. The squeezed side alone gives a dE/d ln V of 0.08 eV and the stretched side −0.47, and neither counts as a result.", "The least direct gap changes by −31 meV when squeezed and by +6 meV when stretched. Those make no single slope. The squeezed side alone gives a dE/d ln V of 1.57 eV and the stretched side 0.31, and neither counts as a result."]}, "run_times": {"this_property": ["r²SCAN relaxation in a fixed cell, 8 runs (18 atoms, 144 k-points): from 18 s (3 steps) to 38 s (7 steps) on 16 vCPUs (AMD EPYC), summing to 3.7 min.", "r²SCAN single point with band energies, 3 runs (18 atoms, 40 k-points, bands at 36 k-points): 14 to 15 s each on 4 vCPUs (AMD EPYC), summing to 44 s.", "Together these used 62 vCPU-minutes."]}}